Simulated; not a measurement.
{"formula": "MgZnSe2", "space_group": "Pmc2_1", "property": "quasiparticle band gap", "method": {"name": "G₀W₀ from r²SCAN, without phonons or spin–orbit coupling, but for the values that name the coupling", "program": "dft", "known_error": "In our tests on 44 semiconductors without heavy atoms, none an oxide, G₀W₀ from r²SCAN missed the measured band gap by 0.15 eV on average, and was more often too wide."}, "notes": ["For the gap with spin–orbit coupling, each band edge is moved as the coupling moves it in r²SCAN.", "Excitons absorb light below this gap: by some tens of meV in a covalent semiconductor, by up to several tenths of an eV in an oxide, and by 1 to 4 eV where molecular ions or separate groups, such as NO₂⁻ or VO₄³⁻, hold them.", "The DFT code gives the quasiparticle levels, and our own scripts extrapolate them in plane waves and k-points and interpolate them onto a denser mesh of k-points."], "values": {"band_gap_eV": 3.6, "gap_type": "direct", "valence_top_at": "Γ", "conduction_bottom_at": "Γ", "least_direct_gap_eV": 3.6, "numerical_error_eV": 0.06, "quasiparticle_weight_at_valence_top": 0.79, "quasiparticle_weight_at_conduction_bottom": 0.82, "gap_between_the_same_states_in_r²SCAN_eV": 2.55, "gap_between_the_same_states_with_bare_exchange_eV": 8.9, "band_gap_with_spin_orbit_eV": 3.48, "least_direct_gap_with_spin_orbit_eV": 3.48}, "structure": {"cell": {"a": 4.081, "b": 7.11, "c": 6.685}, "sites": [["Mg", "2a", 0, 0.1706, 0], ["Zn", "2b", 0.5, 0.3363, 0.4994], ["Se", "2a", 0, 0.1738, 0.3841], ["Se", "2b", 0.5, 0.3436, 0.8662]], "relaxed_in": "r²SCAN+rVV10", "starting_structure": "a calculated one from the Alexandria database"}, "ground_state": {"method": "r²SCAN+rVV10", "program": "dft", "energy_above_hull_meV_per_atom": 27, "band_gap_eV": 2.49, "magnetic_order": "none"}, "notes_on_the_results": {"notes": ["G₀W₀ starts from r²SCAN without rVV10, whose gap on this structure is 2.55 eV.", "On 40 k-points, with the screening and the empty bands cut off at 100 eV, G₀W₀'s gap is an unconverged 3.51 eV. Extrapolating the mesh, from 16 and 40 points, changes that by +0.02 eV. Extrapolating the basis, by runs with harder PAW files and cutoffs of up to 260 eV on a coarser mesh, and by a remainder that is fitted to higher cutoffs in small cells, changes it by +0.07 eV. The numerical error is about ±0.06 eV, mostly from the basis."]}, "run_times": {"this_property": ["G₀W₀@r²SCAN quasiparticle energies with their ground state, 5 runs (8 atoms): from 9 s (2 k-points, 494 bands, 100 eV screening cutoff) to 51 s (2 k-points, 1,908 bands, 260 eV screening cutoff) on 4 vCPUs (AMD EPYC), summing to 2.4 min.", "G₀W₀@r²SCAN quasiparticle energies with their ground state (8 atoms, 40 k-points, 494 bands, 100 eV screening cutoff): 24 s on 16 vCPUs (AMD EPYC).", "r²SCAN+rVV10 single point with band energies (8 atoms, 54 k-points, bands at 8 k-points): 9 s on 4 vCPUs (Intel Xeon).", "r²SCAN single point, 2 runs (8 atoms): 7 s (54 k-points) and 10 s (192 k-points) on 4 vCPUs (AMD EPYC).", "r²SCAN single point with band energies, 2 runs (8 atoms, 54 k-points): 8 s (bands at 4 k-points) and 16 s (bands at 78 k-points) on 4 vCPUs (AMD EPYC).", "r²SCAN+SOC single point with band energies (8 atoms, 54 k-points, with a search for the band edges over many further k-points): 11 s on 16 vCPUs (AMD EPYC).", "Together these used 22 vCPU-minutes."]}}